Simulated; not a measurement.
{"subject": "Diffusion of one Sb adatom at an A step (with a square microfacet) of Al(111)", "series": ["Adatoms at an A step (with a square microfacet) of Al(111), in which the adatom changes", "Sb adatoms at an A step (with a square microfacet) of metals' close-packed faces, in which the substrate's metal changes"], "substrate": "The cell has Al₈₀ and one adatom, in 11.28 × 11.63 Å at 90°, and is 24.7 Å high. It was cut from the fcc crystal (a = 3.990 Å in r²SCAN+rVV10), with close-packed rows along x, and its lowest 40 atoms are held. The slab is the vicinal (3 2 2) face, whose straight steps have no kinks and lie only four or five rows apart. The clean slab was relaxed in each semilocal method, also from one random shake, which found nothing lower by over 0.02 eV. No other reconstruction was tried, whatever the real face does.", "method": {"r²SCAN+rVV10": "Plane-wave PAW in the DFT code, with a cutoff of 450 eV (the middle of a smooth one), 3 × 3 k-points centred on Γ, Gaussian smearing of 0.15 eV extrapolated to zero, and a dipole correction. Sites and saddles were run without spin, unless a test of each found a lower magnetic state. Each site and saddle is converged to 0.03 eV/Å on DFT's own forces, and each saddle's DFT curvature along its path is negative or nearly zero, unless a doubt says otherwise. Forces had an SCF tolerance of 1e-6 eV an atom, which is looser than the default. Each energy had the default, and the program's search for lower electronic states.", "PBEsol": "Converged in the same way at its own lattice constant (+0.6%), with a cutoff of 420 eV. Its points began at r²SCAN+rVV10's, and it had no search of its own for other sites or paths.", "RPBE": "Converged in the same way at its own lattice constant (+1.9%), with a cutoff of 420 eV. Its points began at r²SCAN+rVV10's, and it had no search of its own for other sites or paths.", "search": "The learned potential PET-MAD-S v1.6.0 and then PET-OMAD-S v1.0.0, corrected to this case's 36 r²SCAN+rVV10 points, proposed the structures. From 19 unlike places it found 8 sites and traced 6 paths between sites, and 5 exchanges with one surface atom, of which DFT followed the lowest if it came within about 0.6 eV of the hops. Every energy here is DFT's, but which sites a saddle joins, and the stability of each point in other directions, rest on that corrected potential.", "left_out": "The energies have no zero-point or thermal part, and no spin–orbit coupling. The cell is neutral, and the surface has no defects but those named."}, "known_errors": ["Against 5 measured barriers along steps, r²SCAN+rVV10's median error is 35% (0.27 eV), and against 10 measured Ehrlich–Schwoebel barriers it is 0.15 eV (120% of their mean size), with 0.68 eV the worst. PBEsol's are 39% and 136%, and RPBE's 30% and 98%. Always guessing the median measured value would err by 18% and 0.05 eV (44%), so both miss our marks. It was noticed afterwards that one measured descent probably counts from a trap at the step's brink. Counted so, r²SCAN+rVV10's median error falls to 0.10 eV (85%), which still misses. Real steps have kinks, at which descent can be easier. On flat faces, mostly of metals, r²SCAN+rVV10's barriers have a median error of 26% against 87 measurements, which misses our mark of 20%.", "Against 26 measured adsorption energies of metal atoms, nearly all on metals, r²SCAN+rVV10's median error is 26% (0.53 eV; always guessing the measured median gives 15%), and it binds too strongly in 21. That misses our mark of 10%.", "A harder search from other starts, begun on another potential, was made for 7 random cases of this sort (1 slower one had not ended, and may do worse). It changed none of 27 barriers by over 0.03 eV, and 1 more had a value in only one of the searches. Rearranged structures are only met by chance, and it met one over 0.1 eV below the usual search's lowest in none of those cases.", "In 4 random cases at steps, one more layer with a finer k-mesh and more vacuum changed barriers by a mean of 0.02 eV (4% of their mean size) and at most 0.05 eV, and adsorption energies by a mean of 0.01 eV (1% or less of their mean size) and at most 0.01 eV. It changed one case's Ehrlich–Schwoebel barriers by more, from +0.09 to -0.06 eV by a hop, and from -0.07 to -0.16 by exchange. Wider terraces weren't tried. "], "meanings": "An adsorption energy is from the clean slab and the free atom, and is negative where the atom binds. The terrace's hop runs along the step, between the first and second rows behind the edge's own. A barrier for descending counts from the lowest site at the brink, or from the terrace's if the brink has none. An Ehrlich–Schwoebel barrier is the descent's saddle less that of the terrace's hop. In an exchange the adatom takes the place of an atom of the edge, and pushes it out to the step's foot. Exchange on the terrace and along the foot isn't covered, though on some (100) faces it is the terrace's easier move.", "energies_eV": {"barrier for hopping on the terrace": {"r²SCAN+rVV10": 0.213, "PBEsol": 0.191, "RPBE": 0.209}, "barrier for hopping along the step's foot": {"r²SCAN+rVV10": 0.405, "PBEsol": 0.356, "RPBE": 0.361}, "barrier for descending by a hop": {"r²SCAN+rVV10": 0.512, "PBEsol": 0.507, "RPBE": 0.437}, "Ehrlich–Schwoebel barrier, by a hop": {"r²SCAN+rVV10": 0.266, "PBEsol": 0.319, "RPBE": 0.215}, "barrier for descending by exchange": {"r²SCAN+rVV10": 0.502, "PBEsol": 0.399, "RPBE": 0.496}, "Ehrlich–Schwoebel barrier, by exchange": {"r²SCAN+rVV10": 0.256, "PBEsol": 0.211, "RPBE": 0.274}, "energy at the step's foot, from the terrace": {"r²SCAN+rVV10": -0.32, "PBEsol": -0.329, "RPBE": -0.198}, "adsorption energy at the step's foot": {"r²SCAN+rVV10": -3.577, "PBEsol": -3.862, "RPBE": -3.007}}, "agreement_between_methods": ["The barrier for hopping along the step's foot spans 0.049 eV among these 3 methods, or 13% of their mean size.", "The adsorption energy at the step's foot spans 0.855 eV among these 3 methods, or 25% of their mean size.", "Of descent by a hop and descent by exchange, descent by a hop is lower in RPBE, while descent by exchange is lower in PBEsol, while the two lie within 0.02 eV in r²SCAN+rVV10.", "They agree on the sign of each energy that more than one of them gives."], "rates_per_second": {"about": "At 25, 100, 250 and 400 °C, for crossing one copy of that saddle from the site that its barrier counts from, by transition-state theory with no tunnelling or recrossing. Every method takes r²SCAN+rVV10's prefactors, which treat the adatom alone, on a held slab, as a quantum harmonic oscillator. The prefactors haven't been checked against measurements, and an error of 0.1 eV in a barrier changes a rate 49-fold at 25 °C and 5.6-fold at 400 °C.", "hopping on the terrace": {"prefactor": "2.1e12, 2.1e12, 2.1e12, 2.1e12 (from vibrations of 2.4, 2.5 and 4.4 THz at the site, and 3.0 and 4.3 THz across the saddle)", "r²SCAN+rVV10": "5.3e8, 2.8e9, 1.9e10, 5.4e10", "PBEsol": "1.2e9, 5.6e9, 3.0e10, 7.8e10", "RPBE": "6.2e8, 3.2e9, 2.0e10, 5.7e10", "fastest_over_slowest": "2.4, 2, 1.6, 1.5"}, "hopping along the step's foot": {"prefactor": "2.0e12, 2.0e12, 2.0e12, 2.0e12 (from vibrations of 1.9, 2.3 and 3.8 THz at the site, and 2.3 and 3.7 THz across the saddle)", "r²SCAN+rVV10": "2.8e5, 6.6e6, 2.5e8, 1.8e9", "PBEsol": "1.9e6, 3.0e7, 7.3e8, 4.2e9", "RPBE": "1.6e6, 2.6e7, 6.5e8, 3.9e9", "fastest_over_slowest": "6.7, 4.6, 3, 2.3"}, "descending by a hop": {"prefactor": "2.0e12, 2.0e12, 2.0e12, 2.0e12 (from vibrations of 2.3, 2.6 and 4.4 THz at the site, and 3.1 and 4.4 THz across the saddle)", "r²SCAN+rVV10": "4.4e3, 2.4e5, 2.3e7, 2.9e8", "PBEsol": "5.4e3, 2.8e5, 2.6e7, 3.2e8", "RPBE": "8.2e4, 2.5e6, 1.2e8, 1.1e9", "fastest_over_slowest": "19, 10, 5.3, 3.6"}, "descending by exchange": {"prefactor": "2.1e12, 2.1e12, 2.1e12, 2.1e12 (assumed to be that for hopping on the terrace, so these rates may be tenfold off or more)", "r²SCAN+rVV10": "6.9e3, 3.5e5, 3.1e7, 3.7e8", "PBEsol": "3.8e5, 8.6e6, 3.0e8, 2.2e9", "RPBE": "8.7e3, 4.2e5, 3.5e7, 4.1e8", "fastest_over_slowest": "55, 25, 9.8, 5.9"}}, "sites_and_saddles_in_r²SCAN+rVV10": {"terrace site": {"nearest_neighbours_A": "1 Al at 2.67, 1 Al at 2.68, 1 Al at 2.69", "distance_beyond_the_edge's_row_A": -4.0, "height_over_the_edge's_row_A": 2.09, "most_displaced_atom_of_the_slab": "Al, by 0.16 Å", "adatom's_Hirshfeld_moment_muB": 0.0, "change_in_the_work_function_eV": 0.11, "atoms_around_the_adatom_A": "Sb 0.00 0.00 0.00; Al -1.52 0.43 -2.16; Al 1.52 0.43 -2.16; Al 0.00 -2.12 -1.65; Al 0.00 2.77 -2.71; Al -2.86 -2.06 -1.78; Al 2.86 -2.06 -1.78"}, "saddle on the terrace": {"energy_over_the_terrace_site_eV": 0.213, "nearest_neighbours_A": "1 Al at 2.64, 1 Al at 2.65, 1 Al at 2.93", "distance_beyond_the_edge's_row_A": -3.49, "height_over_the_edge's_row_A": 2.0, "most_displaced_atom_of_the_slab": "Al, by 0.27 Å", "adatom's_Hirshfeld_moment_muB": 0.0, "change_in_the_work_function_eV": 0.07, "adatom's_rough_share_of_the_motion_along_the_path": 0.83, "atoms_around_the_adatom_A": "Sb 0.00 0.00 0.00; Al 0.67 1.07 -2.32; Al -0.99 -1.70 -1.77; Al 1.93 -1.45 -1.66; Al -2.23 0.89 -2.13; Al 0.55 -3.96 -1.30; Al 3.46 0.91 -2.30"}, "site at the brink": {"energy_over_the_terrace_site_eV": -0.033, "nearest_neighbours_A": "2 Al at 2.67, 1 Al at 2.71", "distance_beyond_the_edge's_row_A": -0.58, "height_over_the_edge's_row_A": 2.01, "most_displaced_atom_of_the_slab": "Al, by 0.21 Å", "adatom's_Hirshfeld_moment_muB": 0.0, "change_in_the_work_function_eV": 0.09, "atoms_around_the_adatom_A": "Sb 0.00 0.00 0.00; Al -1.60 -1.06 -1.86; Al 1.60 -1.06 -1.86; Al 0.00 1.42 -2.31; Al 2.89 1.39 -2.41; Al -2.89 1.39 -2.41"}, "saddle of the descent by a hop": {"energy_over_the_terrace_site_eV": 0.479, "nearest_neighbours_A": "2 Al at 2.59", "distance_beyond_the_edge's_row_A": 0.87, "height_over_the_edge's_row_A": 1.88, "most_displaced_atom_of_the_slab": "Al, by 0.16 Å", "adatom's_Hirshfeld_moment_muB": 0.0, "change_in_the_work_function_eV": 0.25, "adatom's_rough_share_of_the_motion_along_the_path": 0.79, "atoms_around_the_adatom_A": "Sb 0.00 0.00 0.00; Al 1.57 0.47 -2.01; Al -1.57 0.47 -2.01; Al 0.00 2.77 -2.47; Al 1.41 -1.69 -3.85; Al -1.41 -1.69 -3.85; Al 0.00 0.75 -4.39"}, "saddle of the descent by exchange": {"energy_over_the_terrace_site_eV": 0.469, "nearest_neighbours_A": "1 Al at 2.76, 1 Al at 2.78, 1 Al at 2.82, 1 Al at 2.96", "distance_beyond_the_edge's_row_A": -0.28, "height_over_the_edge's_row_A": 1.19, "most_displaced_atom_of_the_slab": "Al, by 2.05 Å, with its neighbours 1 Al at 2.59, 1 Al at 2.62, 1 Al at 2.77, 1 Sb at 2.82, 1 Al at 3.09 Å", "adatom's_Hirshfeld_moment_muB": 0.0, "change_in_the_work_function_eV": 0.05, "adatom's_rough_share_of_the_motion_along_the_path": 0.31, "atoms_around_the_adatom_A": "Sb 0.00 0.00 0.00; Al -1.11 1.90 -1.67; Al -2.49 -0.52 -1.12; Al 1.46 -2.23 -0.92; Al 1.79 1.75 -1.58; Al 3.42 -0.49 -1.11; Al -1.07 -0.26 -3.56; Al 1.76 -0.31 -3.48; Al 0.24 -2.69 -3.16"}, "site at the step's foot": {"energy_over_the_terrace_site_eV": -0.32, "nearest_neighbours_A": "2 Al at 2.75, 2 Al at 2.91, 1 Al at 3.17", "distance_beyond_the_edge's_row_A": 2.24, "height_over_the_edge's_row_A": 0.25, "most_displaced_atom_of_the_slab": "Al, by 0.10 Å", "adatom's_Hirshfeld_moment_muB": 0.0, "change_in_the_work_function_eV": 0.01, "atoms_around_the_adatom_A": "Sb 0.00 0.00 0.00; Al -1.49 2.20 -0.71; Al 1.49 2.20 -0.71; Al 1.43 0.00 -2.53; Al -1.43 0.00 -2.53; Al 0.00 -2.42 -2.05; Al 0.00 2.41 -3.13"}, "saddle along the step's foot": {"energy_over_the_terrace_site_eV": 0.085, "nearest_neighbours_A": "1 Al at 2.71, 1 Al at 2.81, 1 Al at 2.85, 1 Al at 3.09", "distance_beyond_the_edge's_row_A": 2.87, "height_over_the_edge's_row_A": -0.01, "most_displaced_atom_of_the_slab": "Al, by 0.23 Å", "adatom's_Hirshfeld_moment_muB": 0.0, "change_in_the_work_function_eV": 0.03, "adatom's_rough_share_of_the_motion_along_the_path": 0.89, "atoms_around_the_adatom_A": "Sb 0.00 0.00 0.00; Al -0.51 0.70 -2.56; Al 1.01 -1.78 -1.92; Al -0.49 2.74 -0.57; Al -1.83 -1.68 -1.83; Al 2.38 0.66 -2.37; Al 2.39 2.78 -0.55; Al -3.32 0.67 -2.41"}}, "clean_surface": {"work_function_eV": {"r²SCAN+rVV10": 4.23, "PBEsol": 4.17, "RPBE": 4.04}}, "free_atom": {"moment_muB": {"r²SCAN+rVV10": 3.0, "PBEsol": 3.0, "RPBE": 3.0}}, "run_times": ["r²SCAN+rVV10 relaxation of a bulk metal in the DFT code (1 atoms): 7 s on 8 vCPUs (AMD EPYC).", "r²SCAN+rVV10 relaxation of a clean slab (80 atoms): 116 s on 16 vCPUs (AMD EPYC).", "search for sites and paths on the learned potential PET-MAD-S v1.6.0 (81 atoms): 478 s on 8 vCPUs (AMD EPYC).", "r²SCAN+rVV10 single points that steer the search in the DFT code, 5 runs (81 atoms): 14 to 21 s each on one H100.", "search for sites and paths on the learned potential PET-OMAD-S v1.0.0, corrected to the DFT points so far, 3 runs (81 atoms): 255 to 311 s each on 8 vCPUs (AMD EPYC, Intel Xeon).", "r²SCAN+rVV10 points that settle a minimum, and its search for lower states, in the DFT code, 3 runs (81 atoms): 20 to 26 s each on one H100.", "r²SCAN+rVV10 points that settle a saddle, and its search for lower states, in the DFT code, 4 runs (81 atoms): 24 to 35 s each on one H100.", "r²SCAN+rVV10 single point of a clean slab, with the search for lower states, in the DFT code (80 atoms): 119 s on 16 vCPUs (AMD EPYC).", "r²SCAN+rVV10 states of a free atom in the DFT code (1 atoms): 40 s on 8 vCPUs (AMD EPYC).", "r²SCAN+rVV10 single points for the adatom's vibrations in the DFT code, 6 runs (81 atoms): 16 to 23 s each on one H100.", "PBEsol relaxation of a bulk metal in the DFT code (1 atoms): 5 s on 8 vCPUs (AMD EPYC).", "PBEsol relaxation of a clean slab, 2 runs (80 atoms): 12 to 68 s each on 16 vCPUs (AMD EPYC).", "PBEsol single point of a clean slab, with the search for lower states, in the DFT code (80 atoms): 74 s on 16 vCPUs (AMD EPYC).", "PBEsol states of a free atom in the DFT code (1 atoms): 12 s on 8 vCPUs (AMD EPYC).", "PBEsol points that settle a minimum, and its search for lower states, in the DFT code, 3 runs (81 atoms): 20 to 33 s each on one H100.", "PBEsol points that settle a saddle, and its search for lower states, in the DFT code, 4 runs (81 atoms): 21 to 38 s each on one H100.", "RPBE relaxation of a bulk metal in the DFT code (1 atoms): 6 s on 8 vCPUs (AMD EPYC).", "RPBE relaxation of a clean slab, 2 runs (80 atoms): 13 to 66 s each on 16 vCPUs (AMD EPYC).", "RPBE single point of a clean slab, with the search for lower states, in the DFT code (80 atoms): 107 s on 16 vCPUs (AMD EPYC).", "RPBE states of a free atom in the DFT code (1 atoms): 14 s on 8 vCPUs (AMD EPYC).", "RPBE points that settle a minimum, and its search for lower states, in the DFT code, 3 runs (81 atoms): 19 to 22 s each on one H100.", "RPBE points that settle a saddle, and its search for lower states, in the DFT code, 4 runs (81 atoms): 21 to 29 s each on one H100."]}